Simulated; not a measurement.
{"formula": "Rb2ThI4Cl2", "space_group": "C2/m", "property": "effective masses", "method": {"name": "r²SCAN+rVV10 without spin–orbit coupling or phonons, as the bare bands' conductivity masses, averaged over each edge's carriers at 300 K", "program": "Our DFT code and BoltzTraP2 26.3.1", "known_error": "We have no test on the bands of thorium, whose masses depend strongly on the functional."}, "notes": ["A carrier's mass is the harmonic mean over directions.", "The distance to the next band is the least at one k-point, among the states within 0.1 eV of the edge.", "In reality an actinide's 5f bands are much changed by spin–orbit coupling and by correlation, which are left out, so the figures for any edge that is made of them are only a rough guide.", "Coordinates of k are in the reciprocal axes of the conventional cell.", "The remaining notes are on the crystal's structure and ground state.", "The gap of a halide in r²SCAN+rVV10 is typically 25 to 35% too narrow, by our tests.", "With spin–orbit coupling a gap in r²SCAN+rVV10 is usually too narrow, so it needn't be nearer the real one than the gap without."], "caution": "Some of these results are doubtful; see the notes after them.", "values": {"electron_mass_mₑ": 2.0, "electron_masses_by_direction_mₑ": {"along b": 1.1, "at 17° from [10−1]": 2.0, "at 21° from [101]": 12}, "electron_density_of_states_mass_mₑ": 2.7, "effective_density_of_conduction_states_at_300_K_per_cm3": 1.1e+20, "conduction_bottom_at": "Γ", "distance_to_the_next_conduction_band_eV": 0.07, "hole_mass_mₑ": 2.2, "hole_masses_by_direction_mₑ": {"along b": 1.2, "at 3° from [101]": 2.6, "at 22° from c": 5.5}, "hole_density_of_states_mass_mₑ": 3.2, "effective_density_of_valence_states_at_300_K_per_cm3": 1.5e+20, "valence_top_at": "zone-boundary point k = (0, 0, 0.5)", "distance_to_the_next_valence_band_eV": 0.01}, "structure": {"cell": {"a": 13.223, "b": 8.474, "c": 6.537, "beta": 98.54}, "sites": [["Rb", "4i", 0.3425, 0, 0.7091], ["Th", "2a", 0, 0, 0], ["I", "8j", 0.1077, 0.2618, 0.7848], ["Cl", "4i", 0.1537, 0, 0.3069]], "relaxed_in": "r²SCAN+rVV10", "starting_structure": "a calculated one from the Alexandria database"}, "ground_state": {"method": "r²SCAN+rVV10", "program": "our DFT code", "energy_above_hull_meV_per_atom": 24, "magnetic_order": "none"}, "repeats": [{"of": "a calculation of effective masses", "report": ["Carrier masses, on the structure that our DFT code relaxed, by BoltzTraP2 on VASP's bands in r²SCAN+rVV10 without spin–orbit coupling, whose gap is 3.59 eV. They are averaged over the carriers in all of a band edge's valleys at 300 K, with one relaxation time. Below, k is in the reciprocal axes of the conventional cell.", "Electrons, whose edge lies at Γ: 1.03 mₑ along b, 1.87 at 17° from [10−1] and 11.2 at 21° from [101], with a harmonic mean of 1.89. Their density-of-states mass, with all bands and valleys, is 2.54 mₑ. At the edge's own wavevector, the next band lies 0.17 eV higher. Among the states within 0.1 eV of the edge, that vertical distance falls to about 0.07 eV.", "Holes, whose edge lies at the zone-boundary point k = (0, 0, 0.5): 1.22 mₑ along b, 2.58 at 3° from [101] and 5.45 at 22° from c, with a harmonic mean of 2.16. Their density-of-states mass, with all bands and valleys, is 3.23 mₑ. At the edge's own wavevector, the next band lies 0.05 eV lower. Among the states within 0.1 eV of the edge, that vertical distance falls to about 0.01 eV.", "Each run chooses its own uniform k-mesh, which here has 180 points, so part of any difference from another run may be the mesh's.", "In reality an actinide's 5f bands are much changed by spin–orbit coupling and by correlation, which are left out, so the figures for any edge that is made of them are only a rough guide."], "run_times": {"this_calculation": ["BoltzTraP2, band interpolation and Boltzmann transport (9 atoms, 11 bands, 567 irreducible k-points): 6 s on 4 vCPUs (AMD EPYC)."]}}], "notes_on_the_results": {"notes": ["With spin–orbit coupling the conduction bottom is at a point near k = (0.28, 0, 0.11), so the electrons' masses may differ from these."]}, "run_times": {"this_property": ["Our DFT code, r²SCAN+rVV10 single point with band energies, 5 runs (9 atoms, 30 k-points): from 7 s (bands at 280 k-points) to 34 s (bands at 320 k-points) on 16 vCPUs, summing to 93 s.", "BoltzTraP2, band interpolation and Boltzmann transport (9 atoms, 11 bands, 565 irreducible k-points): 6 s on 4 vCPUs (AMD EPYC).", "Together these used 25 vCPU-minutes."]}}